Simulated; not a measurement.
{"formula": "Y4Mn5ZrO15", "space_group": "P1", "property": "band gap", "method": {"name": "HSE06, without phonons or spin–orbit coupling", "program": "dft", "known_error": "In our tests on 44 magnetic insulators of 3d metals, HSE06 missed the measured gap, mostly an edge of absorption, by 0.7 eV on average, and was usually too wide."}, "notes": ["HSE06 can hold up moments and open a false gap in a compound that is really a metal, as many with one d electron or a mixed valence are.", "The remaining notes are on the crystal's structure and ground state.", "r²SCAN+U can choose the wrong magnetic order, or give one to a crystal that really has none."], "structure": {"cell": {"a": 6.156, "b": 9.402, "c": 11.892, "alpha": 93.38, "beta": 104.8, "gamma": 109.2}, "sites": [["Y", "1a", 0, 0, 0], ["Y", "1a", 0.0716, 0.6917, 0.4555], ["Y", "1a", 0.1676, 0.3898, 0.9487], ["Y", "1a", 0.2987, 0.1029, 0.4964], ["Y", "1a", 0.5989, 0.1994, 0.9999], ["Y", "1a", 0.6767, 0.8927, 0.4668], ["Y", "1a", 0.7833, 0.5988, 0.9709], ["Y", "1a", 0.9029, 0.3062, 0.5062], ["Mn", "1a", 0.0687, 0.2495, 0.2284], ["Mn", "1a", 0.1036, 0.1294, 0.7279], ["Mn", "1a", 0.2678, 0.6484, 0.2164], ["Mn", "1a", 0.3215, 0.5554, 0.725], ["Mn", "1a", 0.4722, 0.0431, 0.2332], ["Mn", "1a", 0.5091, 0.9435, 0.7267], ["Mn", "1a", 0.6674, 0.4433, 0.2242], ["Mn", "1a", 0.6803, 0.3536, 0.729], ["Mn", "1a", 0.8588, 0.849, 0.2271], ["Mn", "1a", 0.892, 0.7485, 0.7196], ["Zr", "1a", 0.3623, 0.7938, 0.9494], ["Zr", "1a", 0.4717, 0.4918, 0.447], ["O", "1a", 0.0153, 0.7946, 0.9013], ["O", "1a", 0.0331, 0.3521, 0.7257], ["O", "1a", 0.1262, 0.0443, 0.2076], ["O", "1a", 0.1583, 0.2791, 0.3954], ["O", "1a", 0.1791, 0.6205, 0.0429], ["O", "1a", 0.2102, 0.1661, 0.8936], ["O", "1a", 0.2391, 0.5223, 0.5596], ["O", "1a", 0.2575, 0.7559, 0.7485], ["O", "1a", 0.3553, 0.4407, 0.253], ["O", "1a", 0.3656, 0.6684, 0.391], ["O", "1a", 0.3843, 0.9881, 0.0661], ["O", "1a", 0.3937, 0.9, 0.5618], ["O", "1a", 0.4012, 0.5893, 0.8885], ["O", "1a", 0.428, 0.1453, 0.7073], ["O", "1a", 0.5577, 0.8625, 0.2558], ["O", "1a", 0.5536, 0.421, 0.0606], ["O", "1a", 0.5699, 0.0973, 0.3992], ["O", "1a", 0.5938, 0.344, 0.5639], ["O", "1a", 0.6072, 0.9835, 0.895], ["O", "1a", 0.6491, 0.5501, 0.7533], ["O", "1a", 0.7266, 0.2444, 0.2065], ["O", "1a", 0.7255, 0.8085, 0.06], ["O", "1a", 0.7653, 0.4622, 0.3902], ["O", "1a", 0.7768, 0.6899, 0.541], ["O", "1a", 0.7786, 0.3669, 0.8923], ["O", "1a", 0.8251, 0.9543, 0.7193], ["O", "1a", 0.9245, 0.6495, 0.2337], ["O", "1a", 0.9881, 0.8927, 0.3916], ["O", "1a", 0.9966, 0.2326, 0.0643], ["O", "1a", 0.9934, 0.1078, 0.5643]], "relaxed_in": "r²SCAN+U (U = 1.7 eV on Mn)", "starting_structure": "a calculated one from the Materials Project"}, "values": {"band_gap_eV": 1.41, "gap_type": null, "least_direct_gap_eV": null, "sizes_of_the_largest_moments_within_atomic_spheres_μB": {"Mn": 4.04}}, "ground_state": {"method": "r²SCAN+U", "program": "dft", "energy_above_hull_meV_per_atom": 18, "band_gap_eV": 0.5, "magnetic_order": "antiferromagnetic"}, "notes_on_the_results": {"notes": ["Whether the gap is direct is left open, since the calculated cell, of 100 atoms, is nearly 10 copies of a smaller one, whose bands it folds together."]}, "run_times": {"this_property": ["HSE06 single point with band energies (100 atoms, 6 k-points, bands at 3 k-points, spin-polarised): 12 min on 32 vCPUs (Intel Xeon)."]}}